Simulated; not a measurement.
{"pair": "Zn–Pt", "atomic_numbers": [30, 78], "series": ["Short-range repulsion between Zn and another atom", "Short-range repulsion between Pt and another atom"], "about": "The energy of two neutral atoms as they're pushed together, over that of the separate atoms in the same method. It sets how an ion scatters and slows in plasma etching, sputtering and implantation. Each value is that of the lowest electronic state found with the nuclei at rest. A real collision can be too fast to stay in that state, and can eject electrons, and in a solid the neighbours change the last few eV.", "method": "All-electron calculations in PySCF, spin-unrestricted, with scalar relativity (spin-free X2C), Gaussian nuclei, density fitting and no spin–orbit coupling. The basis is Dyall's uncontracted all-electron triple-zeta one, to which we added even-tempered diffuse functions, and d and f functions in its gaps. It has no counterpoise correction. Of the functionals, r²SCAN is the main one, and only ωB97M-V has a term for dispersion.", "search": "At each distance r²SCAN searched the spins and the numbers of filled σ, π, δ and φ orbitals, in the like double-zeta basis, with real orbitals and the symmetry C2v. It moved one electron at a time, tried the neighbouring distances' configurations and orbitals, and tried opposite spins on the two atoms. The other methods ranked up to twelve of its configurations within 2 eV of its lowest, in that basis. Its own lowest few and each of theirs were then run in the triple-zeta basis, where each method gives its lowest. They all start from r²SCAN's orbitals, so they can miss a state that it puts higher or lacks, as where Hartree–Fock would part the two spins further, or slide into another of the same symmetry. No solution's stability was tested, so one may be a saddle point, and too high. For each free atom, up to eight within 2 eV were run in every method. A d-block atom was also run from every high-spin filling of its s and d orbitals, and of their hybrids. Under about 100 eV, Hartree–Fock then made a like search of its own for the pair, and gives the lower of its two results. MP2 and CCSD(T) weren't run on that search's states.", "correlated_methods": "CCSD(T) is unrestricted MP2 in the triple-zeta basis, plus the difference between CCSD(T) and MP2 in the double-zeta one, without its highest empty orbitals. For the pair it's the lowest over the configurations that are lowest in r²SCAN, ωB97M-V or MP2. A run with an amplitude over 0.6 has broken down, and isn't counted, for the pair or for an atom. CCSD(T) also needs the same Hartree–Fock determinant in both bases. So under 100 eV it isn't given where a jump in the difference between their MP2 correlation energies suggests otherwise, as at about 0.2% of points. MP2 and CCSD(T) correlate the outer 22 of the 108 electrons, and are given only at distances where a gap still lies between those and the rest. In MP2 tests of four heavy pairs that freeze shallow shells, that raised the repulsion by up to 4% at 20 to 110 eV, and by up to 16% at a few eV.", "formulas": "ZBL, Kr–C and Molière aren't calculations of this pair. They're the general screened Coulomb formulas that simulators of sputtering and implantation use, with the last two on Firsov's screening length, as in SDTrimSP's manual (Mutzke et al., report IPP 2019-02).", "numerical_checks": "A sample of 89 pairs was searched again, about twice as widely. Atoms with open d shells are the hardest to search, and there is one such atom in 39 of those pairs, and two in 14. Of the sample's 1845 distances, the second search was over 0.05 eV lower at 5 (at worst by 0.08 eV, for Mg–La at 2.2 Å, or 4% of its energy of 2.11 eV), and the first at 4 (at worst by 0.12 eV, for Br–Zr at 2 Å, or 7.1% of its energy of -1.67 eV). At 24 test geometries of 12 pairs, a much finer grid, exact integrals on the same density, and dropping fewer nearly dependent functions each moved r²SCAN's repulsion by at most 0.004 eV, and at most 0.7%.", "lab_check": "This sort of pair hasn't been checked against measurements, which we have only for pairs of noble gases. Pairs of noble gases missed our check against 26 curves of 14 pairs, which were fitted to the scattering of fast beams between 1954 and 1974, and mostly come from one review (Leonas, Sov. Phys. Usp. 15, 266 (1973)). At the middles of those curves, from 0.4 to 78 eV, r²SCAN's closest approach is off by a mean 5.4% (the mark was 5%, the signed mean is +3.7% and the worst 13%), CCSD(T)'s by 5.4% and the ZBL formula's by 9.7%. In its changes between pairs, of a mean 0.61 Å, r²SCAN is off by 21% (the mark was a third), with the right sign in 219 of the 222 over 0.1 Å.", "doubts": ["All the methods lack spin–orbit coupling, which is strong in Pt. In rough tests of six pairs with W, Pt, Pb or Bi (smeared r²SCAN without spin, in the double-zeta basis), it raised the repulsion by 8 to 48% at 2 to 5 eV, and moved it by up to 5% near 35 eV, and by at most 0.6% over 200 eV. So the last few eV are probably too low, and the free atom's spin needn't be the real one's.", "Some of these results are doubtful; see the notes after them."], "free_atoms_in_r²SCAN": {"Zn": {"spin": 0, "highest_filled_level_eV": -6.22}, "Pt": {"spin": 2, "highest_filled_level_eV": -5.54}}, "energies_eV": [{"distance_Å": 0.35, "r²SCAN": 8143.4, "LDA": 8126.5, "PBE0": 8138.5, "ωB97M-V": 8142.8, "Hartree–Fock": 8142.1, "ZBL": 8996.2, "Kr–C": 8175.2, "Molière": 9261.3}, {"distance_Å": 0.4, "r²SCAN": 5540.4, "LDA": 5527.0, "PBE0": 5537.0, "ωB97M-V": 5540.5, "Hartree–Fock": 5539.5, "ZBL": 6205.4, "Kr–C": 5592.3, "Molière": 6625.9}, {"distance_Å": 0.45, "r²SCAN": 3901.8, "LDA": 3890.9, "PBE0": 3899.4, "ωB97M-V": 3902.5, "Hartree–Fock": 3902.0, "ZBL": 4401.1, "Kr–C": 3928.4, "Molière": 4841.7}, {"distance_Å": 0.5, "r²SCAN": 2804.9, "LDA": 2795.5, "PBE0": 2803.3, "ωB97M-V": 2805.8, "Hartree–Fock": 2807.0, "ZBL": 3192.7, "Kr–C": 2820.9, "Molière": 3593.3}, {"distance_Å": 0.6, "r²SCAN": 1471.9, "LDA": 1465.7, "PBE0": 1471.2, "ωB97M-V": 1472.9, "Hartree–Fock": 1472.8, "ZBL": 1770.7, "Kr–C": 1532.9, "Molière": 2045.5}, {"distance_Å": 0.7, "r²SCAN": 805.1, "LDA": 800.9, "PBE0": 805.0, "ωB97M-V": 806.1, "Hartree–Fock": 805.6, "ZBL": 1035.2, "Kr–C": 878.4, "Molière": 1200.7}, {"distance_Å": 0.8, "r²SCAN": 466.3, "LDA": 462.9, "PBE0": 466.5, "ωB97M-V": 467.3, "Hartree–Fock": 467.7, "ZBL": 629.4, "Kr–C": 523.0, "Molière": 720.1}, {"distance_Å": 0.9, "r²SCAN": 281.9, "LDA": 279.0, "PBE0": 282.3, "ωB97M-V": 282.9, "Hartree–Fock": 284.5, "MP2": 283.2, "CCSD(T)": 283.7, "ZBL": 394.7, "Kr–C": 320.2, "Molière": 438.8}, {"distance_Å": 1.0, "r²SCAN": 174.5, "LDA": 171.9, "PBE0": 175.1, "ωB97M-V": 175.6, "Hartree–Fock": 178.0, "MP2": 175.3, "CCSD(T)": 176.0, "ZBL": 254.0, "Kr–C": 200.1, "Molière": 270.7}, {"distance_Å": 1.1, "r²SCAN": 109.3, "LDA": 107.0, "PBE0": 110.1, "ωB97M-V": 110.5, "Hartree–Fock": 113.3, "MP2": 109.9, "CCSD(T)": 110.6, "ZBL": 167.2, "Kr–C": 127.0, "Molière": 168.8}, {"distance_Å": 1.2, "r²SCAN": 68.63, "LDA": 66.61, "PBE0": 69.59, "ωB97M-V": 70.05, "Hartree–Fock": 73.16, "MP2": 69.12, "CCSD(T)": 69.86, "ZBL": 112.3, "Kr–C": 81.57, "Molière": 106.1}, {"distance_Å": 1.3, "r²SCAN": 42.83, "LDA": 41.06, "PBE0": 43.77, "ωB97M-V": 44.27, "Hartree–Fock": 47.07, "MP2": 42.59, "CCSD(T)": 43.75, "ZBL": 76.84, "Kr–C": 52.86, "Molière": 67.13}, {"distance_Å": 1.4, "r²SCAN": 26.26, "LDA": 24.7, "PBE0": 27.06, "ωB97M-V": 27.5, "Hartree–Fock": 30.29, "MP2": 25.95, "CCSD(T)": 26.93, "ZBL": 53.46, "Kr–C": 34.51, "Molière": 42.74}, {"distance_Å": 1.5, "r²SCAN": 15.57, "LDA": 14.2, "PBE0": 16.24, "ωB97M-V": 16.61, "Hartree–Fock": 19.11, "MP2": 15.17, "CCSD(T)": 16.06, "ZBL": 37.76, "Kr–C": 22.67, "Molière": 27.35}, {"distance_Å": 1.6, "r²SCAN": 8.71, "LDA": 7.471, "PBE0": 9.278, "ωB97M-V": 9.582, "Hartree–Fock": 11.9, "MP2": 8.253, "CCSD(T)": 9.076, "ZBL": 27.05, "Kr–C": 14.96, "Molière": 17.58}, {"distance_Å": 1.8, "r²SCAN": 1.628, "LDA": 0.576, "PBE0": 2.042, "ωB97M-V": 2.257, "Hartree–Fock": 4.334, "MP2": 1.156, "CCSD(T)": 1.852, "ZBL": 14.38, "Kr–C": 6.602, "Molière": 7.346}, {"distance_Å": 2.0, "r²SCAN": -0.931, "LDA": -1.868, "PBE0": -0.641, "ωB97M-V": -0.494, "Hartree–Fock": 1.378, "MP2": -1.367, "CCSD(T)": -0.804, "ZBL": 7.947, "Kr–C": 2.951, "Molière": 3.108}, {"distance_Å": 2.2, "r²SCAN": -1.599, "LDA": -2.421, "PBE0": -1.378, "ωB97M-V": -1.29, "Hartree–Fock": 0.031, "MP2": -1.718, "CCSD(T)": -1.452, "ZBL": 4.526, "Kr–C": 1.333, "Molière": 1.328}], "closest_approach": {"about": "The turning point of a head-on collision with that energy in the centre-of-mass frame, by interpolating each method's energies.", "values": [{"energy_eV": 1, "distance_Å": {"r²SCAN": 1.833, "LDA": 1.779, "PBE0": 1.855, "ωB97M-V": 1.866, "Hartree–Fock": 2.033, "MP2": 1.808, "CCSD(T)": 1.844, "ZBL": 2.775, "Kr–C": 2.273, "Molière": 2.267}, "formulas'_errors_in_%_of_r²SCAN's_distance": {"ZBL": 51.4, "Kr–C": 24.0, "Molière": 23.7}, "of_the_methods_but_Hartree–Fock": {"spread_in_%_of_r²SCAN's_distance": 4.8, "against_ZBL": "all stop the atoms closer together"}}, {"energy_eV": 3, "distance_Å": {"r²SCAN": 1.742, "LDA": 1.705, "PBE0": 1.759, "ωB97M-V": 1.768, "Hartree–Fock": 1.874, "MP2": 1.725, "CCSD(T)": 1.751, "ZBL": 2.352, "Kr–C": 1.996, "Molière": 2.008}, "formulas'_errors_in_%_of_r²SCAN's_distance": {"ZBL": 35.0, "Kr–C": 14.6, "Molière": 15.3}, "of_the_methods_but_Hartree–Fock": {"spread_in_%_of_r²SCAN's_distance": 3.6, "against_ZBL": "all stop the atoms closer together"}}, {"energy_eV": 10, "distance_Å": {"r²SCAN": 1.577, "LDA": 1.557, "PBE0": 1.587, "ωB97M-V": 1.593, "Hartree–Fock": 1.635, "MP2": 1.57, "CCSD(T)": 1.584, "ZBL": 1.921, "Kr–C": 1.698, "Molière": 1.729}, "formulas'_errors_in_%_of_r²SCAN's_distance": {"ZBL": 21.8, "Kr–C": 7.6, "Molière": 9.6}, "of_the_methods_but_Hartree–Fock": {"spread_in_%_of_r²SCAN's_distance": 2.3, "against_ZBL": "all stop the atoms closer together"}}, {"energy_eV": 30, "distance_Å": {"r²SCAN": 1.373, "LDA": 1.363, "PBE0": 1.379, "ωB97M-V": 1.382, "Hartree–Fock": 1.402, "MP2": 1.371, "CCSD(T)": 1.378, "ZBL": 1.569, "Kr–C": 1.433, "Molière": 1.479}, "formulas'_errors_in_%_of_r²SCAN's_distance": {"ZBL": 14.2, "Kr–C": 4.4, "Molière": 7.7}, "of_the_methods_but_Hartree–Fock": {"spread_in_%_of_r²SCAN's_distance": 1.4, "against_ZBL": "all stop the atoms closer together"}}, {"energy_eV": 100, "distance_Å": {"r²SCAN": 1.119, "LDA": 1.114, "PBE0": 1.121, "ωB97M-V": 1.122, "Hartree–Fock": 1.128, "MP2": 1.12, "CCSD(T)": 1.122, "ZBL": 1.23, "Kr–C": 1.154, "Molière": 1.213}, "formulas'_errors_in_%_of_r²SCAN's_distance": {"ZBL": 9.9, "Kr–C": 3.1, "Molière": 8.4}, "of_the_methods_but_Hartree–Fock": {"spread_in_%_of_r²SCAN's_distance": 0.7, "against_ZBL": "all stop the atoms closer together"}}, {"energy_eV": 300, "distance_Å": {"r²SCAN": 0.887, "LDA": 0.885, "PBE0": 0.888, "ωB97M-V": 0.888, "Hartree–Fock": 0.889, "ZBL": 0.962, "Kr–C": 0.914, "Molière": 0.979}, "formulas'_errors_in_%_of_r²SCAN's_distance": {"ZBL": 8.4, "Kr–C": 3.0, "Molière": 10.3}, "of_the_methods_but_Hartree–Fock": {"spread_in_%_of_r²SCAN's_distance": 0.3, "against_ZBL": "all stop the atoms closer together"}}, {"energy_eV": 1000, "distance_Å": {"r²SCAN": 0.663, "LDA": 0.662, "PBE0": 0.663, "ωB97M-V": 0.663, "Hartree–Fock": 0.663, "ZBL": 0.707, "Kr–C": 0.676, "Molière": 0.735}, "formulas'_errors_in_%_of_r²SCAN's_distance": {"ZBL": 6.6, "Kr–C": 2.0, "Molière": 10.9}, "of_the_methods_but_Hartree–Fock": {"spread_in_%_of_r²SCAN's_distance": 0.1, "against_ZBL": "all stop the atoms closer together"}}, {"energy_eV": 3000, "distance_Å": {"r²SCAN": 0.4898, "LDA": 0.4893, "PBE0": 0.4897, "ωB97M-V": 0.4898, "Hartree–Fock": 0.4899, "ZBL": 0.51, "Kr–C": 0.4905, "Molière": 0.531}, "formulas'_errors_in_%_of_r²SCAN's_distance": {"ZBL": 4.1, "Kr–C": 0.1, "Molière": 8.5}, "of_the_methods_but_Hartree–Fock": {"spread_in_%_of_r²SCAN's_distance": 0.1, "against_ZBL": "all stop the atoms closer together"}}]}, "momentum_transfer_cross_section": {"about": "The classical scattering integral of 1 − cos θ over the impact area, at that energy in the centre-of-mass frame, by our own quadrature. A calculated curve counts only where it's positive, so the pair's attraction is left out. The nuclear stopping is the energy that the moving atom loses to one at rest, integrated over the impact area, and so is that area times half its loss in a head-on collision. It's for the elements' mean masses, and leaves out electronic stopping.", "values": [{"energy_eV": 100, "area_Å²": {"r²SCAN": 4.51, "LDA": 4.47, "PBE0": 4.53, "ωB97M-V": 4.54, "Hartree–Fock": 4.6, "MP2": 4.52, "CCSD(T)": 4.54, "ZBL": 5.49, "Kr–C": 4.77, "Molière": 5.2}, "formulas'_errors_in_%_of_r²SCAN's_area": {"ZBL": 21.7, "Kr–C": 5.7, "Molière": 15.3}, "nuclear_stopping": {"Zn on Pt": {"energy_in_the_laboratory_eV": 134, "eV_Å²": {"r²SCAN": 226.0, "ZBL": 276.0}}, "Pt on Zn": {"energy_in_the_laboratory_eV": 398, "eV_Å²": {"r²SCAN": 676.0, "ZBL": 822.0}}}}, {"energy_eV": 300, "area_Å²": {"r²SCAN": 2.92, "LDA": 2.9, "PBE0": 2.92, "ωB97M-V": 2.92, "Hartree–Fock": 2.93, "ZBL": 3.42, "Kr–C": 3.07, "Molière": 3.48}, "formulas'_errors_in_%_of_r²SCAN's_area": {"ZBL": 17.4, "Kr–C": 5.4, "Molière": 19.2}, "nuclear_stopping": {"Zn on Pt": {"energy_in_the_laboratory_eV": 401, "eV_Å²": {"r²SCAN": 439.0, "ZBL": 516.0}}, "Pt on Zn": {"energy_in_the_laboratory_eV": 1195, "eV_Å²": {"r²SCAN": 1310.0, "ZBL": 1540.0}}}}, {"energy_eV": 1000, "area_Å²": {"r²SCAN": 1.66, "LDA": 1.66, "PBE0": 1.66, "ωB97M-V": 1.66, "Hartree–Fock": 1.66, "ZBL": 1.91, "Kr–C": 1.74, "Molière": 2.05}, "formulas'_errors_in_%_of_r²SCAN's_area": {"ZBL": 15.0, "Kr–C": 5.0, "Molière": 23.2}, "nuclear_stopping": {"Zn on Pt": {"energy_in_the_laboratory_eV": 1335, "eV_Å²": {"r²SCAN": 834.0, "ZBL": 959.0}}, "Pt on Zn": {"energy_in_the_laboratory_eV": 3984, "eV_Å²": {"r²SCAN": 2490.0, "ZBL": 2860.0}}}}, {"energy_eV": 3000, "area_Å²": {"r²SCAN": 0.938, "LDA": 0.936, "PBE0": 0.937, "ωB97M-V": 0.938, "Hartree–Fock": 0.937, "ZBL": 1.03, "Kr–C": 0.953, "Molière": 1.13}, "formulas'_errors_in_%_of_r²SCAN's_area": {"ZBL": 10.4, "Kr–C": 1.7, "Molière": 20.6}, "nuclear_stopping": {"Zn on Pt": {"energy_in_the_laboratory_eV": 4005, "eV_Å²": {"r²SCAN": 1410.0, "ZBL": 1560.0}}, "Pt on Zn": {"energy_in_the_laboratory_eV": 11952, "eV_Å²": {"r²SCAN": 4210.0, "ZBL": 4650.0}}}}]}, "electronic_states": {"about": "In r²SCAN. The screening is the energy as a share of the bare nuclei's repulsion. The spin is the excess of electrons with one spin over those with the other, or 2S. Where S² is well over S(S + 1), the determinant mixes several spin states, and its spin needn't be the true ground state's. Other methods' spins are given where their lowest configuration's differs. A dipole is positive if the second atom's end is. The next configuration's energy is over the lowest's, and is given only where one that was run lies within 1 eV. It has to differ in its numbers of σ, π, δ or φ electrons, or of doubly filled orbitals.", "values": [{"distance_Å": 0.35, "screening": 0.0846, "electrons": "38 σ, 46 π, 20 δ, 4 φ", "spin": 2, "S²": 2.01, "highest_filled_level_eV": -2.7, "dipole_D": -3.85, "next_configuration_eV": 0.16, "starts_tried": 15}, {"distance_Å": 0.4, "screening": 0.0658, "electrons": "38 σ, 46 π, 20 δ, 4 φ", "spin": 2, "S²": 2.01, "highest_filled_level_eV": -2.78, "dipole_D": -3.84, "next_configuration_eV": 0.03, "starts_tried": 15}, {"distance_Å": 0.45, "screening": 0.0521, "electrons": "39 σ, 45 π, 20 δ, 4 φ", "spin": 2, "S²": 2.0, "highest_filled_level_eV": -2.92, "dipole_D": -1.91, "next_configuration_eV": 0.37, "starts_tried": 12}, {"distance_Å": 0.5, "screening": 0.0416, "electrons": "40 σ, 44 π, 20 δ, 4 φ", "spin": 0, "S²": 0.0, "highest_filled_level_eV": -4.28, "dipole_D": -0.22, "starts_tried": 8}, {"distance_Å": 0.6, "screening": 0.0262, "electrons": "40 σ, 44 π, 20 δ, 4 φ", "spin": 0, "S²": 0.0, "highest_filled_level_eV": -5.67, "dipole_D": 0.7, "starts_tried": 5}, {"distance_Å": 0.7, "screening": 0.0167, "electrons": "40 σ, 44 π, 20 δ, 4 φ", "spin": 0, "S²": 0.0, "highest_filled_level_eV": -5.43, "dipole_D": 1.03, "starts_tried": 7}, {"distance_Å": 0.8, "screening": 0.0111, "electrons": "40 σ, 44 π, 20 δ, 4 φ", "spin": 0, "S²": 0.0, "highest_filled_level_eV": -5.31, "dipole_D": 1.24, "starts_tried": 7}, {"distance_Å": 0.9, "screening": 0.00753, "electrons": "40 σ, 44 π, 20 δ, 4 φ", "spin": 0, "S²": 0.0, "highest_filled_level_eV": -5.16, "dipole_D": 1.32, "starts_tried": 7}, {"distance_Å": 1.0, "screening": 0.00518, "electrons": "40 σ, 44 π, 20 δ, 4 φ", "spin": 0, "S²": 0.0, "highest_filled_level_eV": -5.0, "dipole_D": 1.32, "starts_tried": 7}, {"distance_Å": 1.1, "screening": 0.00357, "electrons": "40 σ, 44 π, 20 δ, 4 φ", "spin": 0, "S²": 0.0, "highest_filled_level_eV": -4.87, "dipole_D": 1.27, "starts_tried": 8}, {"distance_Å": 1.2, "screening": 0.00244, "electrons": "40 σ, 44 π, 20 δ, 4 φ", "spin": 0, "S²": 0.0, "highest_filled_level_eV": -4.74, "dipole_D": 0.98, "starts_tried": 8}, {"distance_Å": 1.3, "screening": 0.00165, "electrons": "40 σ, 44 π, 20 δ, 4 φ", "spin": 0, "S²": 0.0, "highest_filled_level_eV": -4.63, "dipole_D": 0.41, "spin_in_other_methods": {"Hartree–Fock": 2}, "next_configuration_eV": 0.85, "starts_tried": 10}, {"distance_Å": 1.4, "screening": 0.00109, "electrons": "40 σ, 44 π, 20 δ, 4 φ", "spin": 0, "S²": 0.0, "highest_filled_level_eV": -4.64, "dipole_D": -0.13, "next_configuration_eV": 0.95, "starts_tried": 14}, {"distance_Å": 1.5, "screening": 0.000693, "electrons": "40 σ, 44 π, 20 δ, 4 φ", "spin": 0, "S²": 0.0, "highest_filled_level_eV": -4.74, "dipole_D": -0.55, "starts_tried": 14}, {"distance_Å": 1.6, "screening": 0.000414, "electrons": "40 σ, 44 π, 20 δ, 4 φ", "spin": 0, "S²": 0.0, "highest_filled_level_eV": -4.87, "dipole_D": -0.84, "starts_tried": 14}, {"distance_Å": 1.8, "screening": 8.7e-05, "electrons": "40 σ, 44 π, 20 δ, 4 φ", "spin": 0, "S²": 0.0, "highest_filled_level_eV": -4.85, "dipole_D": -1.21, "starts_tried": 14}, {"distance_Å": 2.0, "screening": -5.52e-05, "electrons": "40 σ, 44 π, 20 δ, 4 φ", "spin": 0, "S²": 0.0, "highest_filled_level_eV": -4.59, "dipole_D": -1.42, "spin_in_other_methods": {"Hartree–Fock": 2}, "next_configuration_eV": 0.64, "starts_tried": 15}, {"distance_Å": 2.2, "screening": -0.000104, "electrons": "40 σ, 44 π, 20 δ, 4 φ", "spin": 0, "S²": 0.4, "highest_filled_level_eV": -4.63, "dipole_D": -1.13, "spin_in_other_methods": {"Hartree–Fock": 2}, "next_configuration_eV": 0.26, "starts_tried": 18}]}, "convergence_with_the_basis": [{"distance_Å": 0.5, "r²SCAN_eV": {"double_zeta": 2846.6, "triple_zeta": 2804.9, "quadruple_zeta": 2800.2}, "triple_over_quadruple_in_%": 0.2}, {"distance_Å": 0.9, "r²SCAN_eV": {"double_zeta": 286.9, "triple_zeta": 281.9, "quadruple_zeta": 280.6}, "triple_over_quadruple_in_%": 0.5}, {"distance_Å": 1.4, "r²SCAN_eV": {"double_zeta": 26.73, "triple_zeta": 26.26, "quadruple_zeta": 26.18}, "triple_over_quadruple_in_%": 0.3}, {"distance_Å": 1.8, "r²SCAN_eV": {"double_zeta": 1.715, "triple_zeta": 1.628, "quadruple_zeta": 1.617}, "triple_over_quadruple_in_%": 0.7}], "against_VASP": {"about": "How close VASP's PAW files can come. These are other runs than those above: r²SCAN without spin and with Fermi smearing of 0.3 eV, for the pair and its atoms, so that both codes treat spin and occupations alike. The values are free energies. VASP had its PBE-made files, a cubic box of 11 Å and the stated cutoff. Its error is against PySCF with all electrons, and includes those of its frozen cores, its overlapping spheres, its cutoff and its box, and that of PySCF's basis. The box's reached 3.5% in tests with Cs, at 3 eV. VASP's error is given as a percentage only where the all-electron repulsion is over 3 eV. A null is a run that didn't converge or finish, as VASP's may not where its spheres overlap far.", "values": [{"distance_Å": 1.0, "all_electrons_eV": 174.7, "VASP_eV": {"Zn and Pt at 400 eV": 91.24, "Zn and Pt_pv at 400 eV": 167.7, "Zn_sv_GW and Pt_sv_GW at 900 eV": 222.9}, "error_in_%": {"Zn and Pt at 400 eV": -47.8, "Zn and Pt_pv at 400 eV": -4.0, "Zn_sv_GW and Pt_sv_GW at 900 eV": 27.6}}, {"distance_Å": 1.1, "all_electrons_eV": 109.4, "VASP_eV": {"Zn and Pt at 400 eV": 58.66, "Zn and Pt_pv at 400 eV": 105.8, "Zn_sv_GW and Pt_sv_GW at 900 eV": 130.8}, "error_in_%": {"Zn and Pt at 400 eV": -46.4, "Zn and Pt_pv at 400 eV": -3.3, "Zn_sv_GW and Pt_sv_GW at 900 eV": 19.5}}, {"distance_Å": 1.2, "all_electrons_eV": 68.81, "VASP_eV": {"Zn and Pt at 400 eV": 39.65, "Zn and Pt_pv at 400 eV": 67.03, "Zn_sv_GW and Pt_sv_GW at 900 eV": 77.33}, "error_in_%": {"Zn and Pt at 400 eV": -42.4, "Zn and Pt_pv at 400 eV": -2.6, "Zn_sv_GW and Pt_sv_GW at 900 eV": 12.4}}, {"distance_Å": 1.3, "all_electrons_eV": 43.0, "VASP_eV": {"Zn and Pt at 400 eV": 27.69, "Zn and Pt_pv at 400 eV": 42.47, "Zn_sv_GW and Pt_sv_GW at 900 eV": 46.2}, "error_in_%": {"Zn and Pt at 400 eV": -35.6, "Zn and Pt_pv at 400 eV": -1.2, "Zn_sv_GW and Pt_sv_GW at 900 eV": 7.4}}, {"distance_Å": 1.4, "all_electrons_eV": 26.41, "VASP_eV": {"Zn and Pt at 400 eV": 19.27, "Zn and Pt_pv at 400 eV": 26.63, "Zn_sv_GW and Pt_sv_GW at 900 eV": 27.62}, "error_in_%": {"Zn and Pt at 400 eV": -27.0, "Zn and Pt_pv at 400 eV": 0.8, "Zn_sv_GW and Pt_sv_GW at 900 eV": 4.6}}, {"distance_Å": 1.5, "all_electrons_eV": 15.73, "VASP_eV": {"Zn and Pt at 400 eV": 12.87, "Zn and Pt_pv at 400 eV": 16.22, "Zn_sv_GW and Pt_sv_GW at 900 eV": 16.22}, "error_in_%": {"Zn and Pt at 400 eV": -18.2, "Zn and Pt_pv at 400 eV": 3.1, "Zn_sv_GW and Pt_sv_GW at 900 eV": 3.1}}, {"distance_Å": 1.6, "all_electrons_eV": 8.863, "VASP_eV": {"Zn and Pt at 400 eV": 7.945, "Zn and Pt_pv at 400 eV": 9.324, "Zn_sv_GW and Pt_sv_GW at 900 eV": 9.081}, "error_in_%": {"Zn and Pt at 400 eV": -10.4, "Zn and Pt_pv at 400 eV": 5.2, "Zn_sv_GW and Pt_sv_GW at 900 eV": 2.5}}, {"distance_Å": 1.8, "all_electrons_eV": 1.715, "VASP_eV": {"Zn and Pt at 400 eV": 1.747, "Zn and Pt_pv at 400 eV": 1.902, "Zn_sv_GW and Pt_sv_GW at 900 eV": 1.761}}, {"distance_Å": 2.0, "all_electrons_eV": -0.96, "VASP_eV": {"Zn and Pt at 400 eV": -0.902, "Zn and Pt_pv at 400 eV": -0.896, "Zn_sv_GW and Pt_sv_GW at 900 eV": -0.951}}, {"distance_Å": 2.2, "all_electrons_eV": -1.732, "VASP_eV": {"Zn and Pt at 400 eV": -1.697, "Zn and Pt_pv at 400 eV": -1.707, "Zn_sv_GW and Pt_sv_GW at 900 eV": -1.726}}, {"distance_Å": 2.4, "all_electrons_eV": -1.74, "VASP_eV": {"Zn and Pt at 400 eV": -1.721, "Zn and Pt_pv at 400 eV": -1.726, "Zn_sv_GW and Pt_sv_GW at 900 eV": -1.734}}]}, "notes_on_the_results": {"doubts": ["At 2.2 Å a coupled-cluster amplitude is over 0.25, so one determinant describes the pair poorly, and MP2 and CCSD(T) are less sure there."]}, "run_times": ["a free atom's levels in PySCF, in r²SCAN and then Hartree–Fock, to choose its frozen core, 2 runs (1 atoms): 3 to 10 s each on 16 vCPUs (AMD EPYC).", "all-electron runs of a free atom in PySCF: a search of its configurations in r²SCAN, and then LDA, PBE0, ωB97M-V, Hartree–Fock, MP2 and CCSD(T), 2 runs (1 atoms): 11 to 421 s each on 16 vCPUs (AMD EPYC).", "all-electron runs of the pair at each distance in PySCF: a search of its configurations in r²SCAN, and then LDA, PBE0, ωB97M-V, Hartree–Fock, MP2 and CCSD(T) (2 atoms): 3,877 s on 32 vCPUs (AMD EPYC).", "a search of the pair's configurations, in all-electron Hartree–Fock in PySCF (2 atoms): 1,678 s on 32 vCPUs (AMD EPYC).", "all-electron runs of a free atom in PySCF, from each high-spin filling of its s and d orbitals: r²SCAN, LDA, PBE0, ωB97M-V, Hartree–Fock, MP2 and CCSD(T) (1 atoms): 360 s on 16 vCPUs (AMD EPYC).", "all-electron r²SCAN single points without spin in PySCF, of the pair and its atoms (2 atoms): 233 s on 16 vCPUs (AMD EPYC)."]}